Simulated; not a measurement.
{"series": "on hydroxylated monoclinic ZrO₂(001), with 7.5 bridging OH per nm²: HfL₄ binds at O–H and loses L as HL", "what_changes": "the ligand L", "about": "These values are gathered from the members' own records, and the series may have further members that aren't given here. A pair of members is compared in the methods that have both. The methods disagree on it if two put it in opposite orders, each by more than any stated margin, and it's otherwise too close to tell if one is within that margin. Signs are counted likewise. A percentage is null where the mean size is within the margin. Agreement between methods doesn't show that they're right.", "quantities": [{"quantity": "the adsorption energy, in eV", "methods_and_checks": ["Plane-wave PAW DFT on slabs in the DFT code, with no zero-point terms. A learned potential proposed the structures, r²SCAN+rVV10 converged them, and any other method is a single point on those. This sort of step missed our check against measurements. Against 4 measured apparent activation energies, of silanes with silica's OH and of water with Al–CH₃, with zero-point terms added, r²SCAN+rVV10 was off by 0.27 eV on average (31% of their mean size), and too low in 2. On the same structures the error was 0.26 eV (30%) in HSE06-D3(BJ), 0.28 eV (33%) in rev-vdW-DF2, 0.48 eV (56%) in RPBE. Of 5 differences over 0.3 eV between those cases, r²SCAN+rVV10 had the right sign in 3, and was off by 0.45 eV (55%) on average. One reference was measured in supercritical CO₂, and one is our slope through two measured rates. No barrier of a metal precursor, or on a nitride, was checked. As a rough test of energies, one molecule's ligand exchanges in r²SCAN+rVV10 released this share of a whole cycle's measured heat, which includes the film's condensation: 72% for Al₂O₃. RPBE has no dispersion term, so can put a state that dispersion binds, as it does a large adsorbed molecule, far too high. The methods' agreement is therefore also counted without it."], "members": [{"member": "Cl", "note": "Its own record lists a doubt. Its path starts with one bond already parted, for which no saddle was located.", "r²SCAN+rVV10": -2.75, "HSE06-D3(BJ)": -2.99, "rev-vdW-DF2": -2.29, "RPBE": -0.59, "ωB97M-V": -2.97}, {"member": "NMe₂", "note": "Its own record lists a doubt. Its largest rise ends at a product far above its lowest.", "r²SCAN+rVV10": -2.23, "HSE06-D3(BJ)": -2.36, "rev-vdW-DF2": -1.61, "RPBE": 1.71, "ωB97M-V": -2.57}], "agreement": {"margin": 0.03, "all methods but RPBE": {"on_each_member's_sign": {"agree": 2, "disagree": 0}, "on_each_pair's_order": {"agree": 1, "disagree": 0}}, "all methods": {"on_each_member's_sign": {"agree": 1, "disagree": 1}, "on_each_pair's_order": {"agree": 1, "disagree": 0}}, "HSE06-D3(BJ) against r²SCAN+rVV10": {"on_each_member's_sign": {"agree": 2, "disagree": 0}, "on_each_pair's_order": {"agree": 1, "disagree": 0}, "mean_difference": -0.185, "mean_absolute_difference_as_percent_of_the_mean_size": 7.4, "mean_absolute_difference_in_changes_between_members_as_percent_of_their_mean_size": 21.2}, "rev-vdW-DF2 against r²SCAN+rVV10": {"on_each_member's_sign": {"agree": 2, "disagree": 0}, "on_each_pair's_order": {"agree": 1, "disagree": 0}, "mean_difference": 0.54, "mean_absolute_difference_as_percent_of_the_mean_size": 21.7, "mean_absolute_difference_in_changes_between_members_as_percent_of_their_mean_size": 30.8}, "ωB97M-V against r²SCAN+rVV10": {"on_each_member's_sign": {"agree": 2, "disagree": 0}, "on_each_pair's_order": {"agree": 1, "disagree": 0}, "mean_difference": -0.28, "mean_absolute_difference_as_percent_of_the_mean_size": 11.2, "mean_absolute_difference_in_changes_between_members_as_percent_of_their_mean_size": 23.1}, "RPBE against r²SCAN+rVV10": {"on_each_member's_sign": {"agree": 1, "disagree": 1}, "on_each_pair's_order": {"agree": 1, "disagree": 0}, "mean_difference": 3.05, "mean_absolute_difference_as_percent_of_the_mean_size": 122.5, "mean_absolute_difference_in_changes_between_members_as_percent_of_their_mean_size": 342.3}}}, {"quantity": "the reaction energy, in eV", "methods_and_checks": ["Plane-wave PAW DFT on slabs in the DFT code, with no zero-point terms. A learned potential proposed the structures, r²SCAN+rVV10 converged them, and any other method is a single point on those. This sort of step missed our check against measurements. Against 4 measured apparent activation energies, of silanes with silica's OH and of water with Al–CH₃, with zero-point terms added, r²SCAN+rVV10 was off by 0.27 eV on average (31% of their mean size), and too low in 2. On the same structures the error was 0.26 eV (30%) in HSE06-D3(BJ), 0.28 eV (33%) in rev-vdW-DF2, 0.48 eV (56%) in RPBE. Of 5 differences over 0.3 eV between those cases, r²SCAN+rVV10 had the right sign in 3, and was off by 0.45 eV (55%) on average. One reference was measured in supercritical CO₂, and one is our slope through two measured rates. No barrier of a metal precursor, or on a nitride, was checked. As a rough test of energies, one molecule's ligand exchanges in r²SCAN+rVV10 released this share of a whole cycle's measured heat, which includes the film's condensation: 72% for Al₂O₃. RPBE has no dispersion term, so can put a state that dispersion binds, as it does a large adsorbed molecule, far too high. The methods' agreement is therefore also counted without it."], "members": [{"member": "Cl", "note": "Its own record lists a doubt.", "r²SCAN+rVV10": -2.08, "HSE06-D3(BJ)": -2.29, "rev-vdW-DF2": -1.76, "RPBE": -0.58, "ωB97M-V": -2.31}, {"member": "NMe₂", "note": "Its own record lists a doubt. Its largest rise ends at a product far above its lowest.", "r²SCAN+rVV10": -2.83, "HSE06-D3(BJ)": -2.99, "rev-vdW-DF2": -2.37, "RPBE": -0.35, "ωB97M-V": -3.08}], "agreement": {"margin": 0.03, "all methods but RPBE": {"on_each_member's_sign": {"agree": 2, "disagree": 0}, "on_each_pair's_order": {"agree": 1, "disagree": 0}}, "all methods": {"on_each_member's_sign": {"agree": 2, "disagree": 0}, "on_each_pair's_order": {"agree": 0, "disagree": 1}}, "HSE06-D3(BJ) against r²SCAN+rVV10": {"on_each_member's_sign": {"agree": 2, "disagree": 0}, "on_each_pair's_order": {"agree": 1, "disagree": 0}, "mean_difference": -0.185, "mean_absolute_difference_as_percent_of_the_mean_size": 7.5, "mean_absolute_difference_in_changes_between_members_as_percent_of_their_mean_size": 6.7}, "rev-vdW-DF2 against r²SCAN+rVV10": {"on_each_member's_sign": {"agree": 2, "disagree": 0}, "on_each_pair's_order": {"agree": 1, "disagree": 0}, "mean_difference": 0.39, "mean_absolute_difference_as_percent_of_the_mean_size": 15.9, "mean_absolute_difference_in_changes_between_members_as_percent_of_their_mean_size": 18.7}, "ωB97M-V against r²SCAN+rVV10": {"on_each_member's_sign": {"agree": 2, "disagree": 0}, "on_each_pair's_order": {"agree": 1, "disagree": 0}, "mean_difference": -0.24, "mean_absolute_difference_as_percent_of_the_mean_size": 9.8, "mean_absolute_difference_in_changes_between_members_as_percent_of_their_mean_size": 2.7}, "RPBE against r²SCAN+rVV10": {"on_each_member's_sign": {"agree": 2, "disagree": 0}, "on_each_pair's_order": {"agree": 0, "disagree": 1}, "mean_difference": 1.99, "mean_absolute_difference_as_percent_of_the_mean_size": 81.1, "mean_absolute_difference_in_changes_between_members_as_percent_of_their_mean_size": 130.7}}}]}